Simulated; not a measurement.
{"series": "A free film of monoclinic (P2₁/c) ZrO2 with (-111) faces, 6 layers of cations thick, at its crystal's own lattice, with both faces ended alike, doped with 1 × (1 Ti for Zr) in the cell", "what_changes": "the ending", "about": "These values are gathered from the members' own records, and the series may have further members that aren't given here. A pair of members is compared in the methods that have both. The methods disagree on it if two put it in opposite orders, each by more than any stated margin, and it's otherwise too close to tell if one is within that margin. Signs are counted likewise. A percentage is null where the mean size is within the margin. Agreement between methods doesn't show that they're right.", "quantities": [{"quantity": "the segregation energy from the middle to the top layer, in eV for each atom of the first-named dopant", "methods_and_checks": ["Single points, in VASP unless another code is named, on r²SCAN+rVV10 structures that the learned potential PET-MAD searched, at 0 K with static nuclei. One-shot HSE06 is HSE06's energy and levels on r²SCAN+rVV10's orbitals, without self-consistency. Each member is in the lowest form that was found to keep its phase and its dopants' depth, and their sites in those needn't be alike. r²SCAN+rVV10's segregation energies, against 4 estimated from annealed surfaces (Y in ZrO2 and Al2O3, Ca in MgO and Mg in Al2O3): 143% off on average (our mark is 50%), and 3 are too large in size; 4 of 4 have the right sign. This missed our marks. Their trends across dopants, and the solution energies, are unchecked. A search with twice the effort, from another seed, found a lower form, by over 0.05 eV a cell, in 3 of 35 of the dopants' depths that keep their phase. The largest gain was 1.05 eV a cell, or 70% of their mean solution energy."], "members": [{"member": "bare", "r²SCAN+rVV10": -0.168, "r²SCAN": -0.172, "PBEsol": -0.18, "LDA": -0.17, "one-shot HSE06": -0.228}, {"member": "2 × (H2O taken up) on each face", "r²SCAN+rVV10": -0.189, "r²SCAN": -0.186, "PBEsol": -0.133, "LDA": -0.223, "one-shot HSE06": -0.205}], "agreement": {"margin": 0.03, "all methods": {"on_each_member's_sign": {"agree": 2, "disagree": 0}, "on_each_pair's_order": {"agree": 0, "disagree": 1}}, "r²SCAN against r²SCAN+rVV10": {"on_each_member's_sign": {"agree": 2, "disagree": 0}, "on_each_pair's_order": {"agree": 0, "disagree": 0, "too_close_to_tell": 1}, "mean_difference": -0.0005, "mean_absolute_difference_as_percent_of_the_mean_size": 2.0, "mean_absolute_difference_in_changes_between_members_as_percent_of_their_mean_size": null}, "PBEsol against r²SCAN+rVV10": {"on_each_member's_sign": {"agree": 2, "disagree": 0}, "on_each_pair's_order": {"agree": 0, "disagree": 0, "too_close_to_tell": 1}, "mean_difference": 0.022, "mean_absolute_difference_as_percent_of_the_mean_size": 19.0, "mean_absolute_difference_in_changes_between_members_as_percent_of_their_mean_size": null}, "LDA against r²SCAN+rVV10": {"on_each_member's_sign": {"agree": 2, "disagree": 0}, "on_each_pair's_order": {"agree": 0, "disagree": 0, "too_close_to_tell": 1}, "mean_difference": -0.018, "mean_absolute_difference_as_percent_of_the_mean_size": 10.1, "mean_absolute_difference_in_changes_between_members_as_percent_of_their_mean_size": null}, "one-shot HSE06 against r²SCAN+rVV10": {"on_each_member's_sign": {"agree": 2, "disagree": 0}, "on_each_pair's_order": {"agree": 0, "disagree": 0, "too_close_to_tell": 1}, "mean_difference": -0.038, "mean_absolute_difference_as_percent_of_the_mean_size": 21.3, "mean_absolute_difference_in_changes_between_members_as_percent_of_their_mean_size": null}}}, {"quantity": "the segregation energy from the middle to the second layer, in eV for each atom of the first-named dopant", "methods_and_checks": ["Single points, in VASP unless another code is named, on r²SCAN+rVV10 structures that the learned potential PET-MAD searched, at 0 K with static nuclei. One-shot HSE06 is HSE06's energy and levels on r²SCAN+rVV10's orbitals, without self-consistency. Each member is in the lowest form that was found to keep its phase and its dopants' depth, and their sites in those needn't be alike. r²SCAN+rVV10's segregation energies, against 4 estimated from annealed surfaces (Y in ZrO2 and Al2O3, Ca in MgO and Mg in Al2O3): 143% off on average (our mark is 50%), and 3 are too large in size; 4 of 4 have the right sign. This missed our marks. Their trends across dopants, and the solution energies, are unchecked. A search with twice the effort, from another seed, found a lower form, by over 0.05 eV a cell, in 3 of 35 of the dopants' depths that keep their phase. The largest gain was 1.05 eV a cell, or 70% of their mean solution energy."], "members": [{"member": "bare", "r²SCAN+rVV10": 0.004, "r²SCAN": 0.007, "PBEsol": 0.009, "LDA": 0.006, "one-shot HSE06": 0.007}, {"member": "2 × (H2O taken up) on each face", "r²SCAN+rVV10": -0.024, "r²SCAN": -0.007, "PBEsol": -0.01, "LDA": -0.038, "one-shot HSE06": -0.004}], "agreement": {"margin": 0.03, "all methods": {"on_each_member's_sign": {"agree": 0, "disagree": 0, "too_close_to_tell": 2}, "on_each_pair's_order": {"agree": 0, "disagree": 0, "too_close_to_tell": 1}}, "r²SCAN against r²SCAN+rVV10": {"on_each_member's_sign": {"agree": 0, "disagree": 0, "too_close_to_tell": 2}, "on_each_pair's_order": {"agree": 0, "disagree": 0, "too_close_to_tell": 1}, "mean_difference": 0.01, "mean_absolute_difference_as_percent_of_the_mean_size": null, "mean_absolute_difference_in_changes_between_members_as_percent_of_their_mean_size": null}, "PBEsol against r²SCAN+rVV10": {"on_each_member's_sign": {"agree": 0, "disagree": 0, "too_close_to_tell": 2}, "on_each_pair's_order": {"agree": 0, "disagree": 0, "too_close_to_tell": 1}, "mean_difference": 0.0095, "mean_absolute_difference_as_percent_of_the_mean_size": null, "mean_absolute_difference_in_changes_between_members_as_percent_of_their_mean_size": null}, "LDA against r²SCAN+rVV10": {"on_each_member's_sign": {"agree": 0, "disagree": 0, "too_close_to_tell": 2}, "on_each_pair's_order": {"agree": 0, "disagree": 0, "too_close_to_tell": 1}, "mean_difference": -0.006, "mean_absolute_difference_as_percent_of_the_mean_size": null, "mean_absolute_difference_in_changes_between_members_as_percent_of_their_mean_size": null}, "one-shot HSE06 against r²SCAN+rVV10": {"on_each_member's_sign": {"agree": 0, "disagree": 0, "too_close_to_tell": 2}, "on_each_pair's_order": {"agree": 0, "disagree": 0, "too_close_to_tell": 1}, "mean_difference": 0.0115, "mean_absolute_difference_as_percent_of_the_mean_size": null, "mean_absolute_difference_in_changes_between_members_as_percent_of_their_mean_size": null}}}, {"quantity": "the segregation energy from the second to the top layer, in eV for each atom of the first-named dopant", "methods_and_checks": ["Single points, in VASP unless another code is named, on r²SCAN+rVV10 structures that the learned potential PET-MAD searched, at 0 K with static nuclei. One-shot HSE06 is HSE06's energy and levels on r²SCAN+rVV10's orbitals, without self-consistency. Each member is in the lowest form that was found to keep its phase and its dopants' depth, and their sites in those needn't be alike. r²SCAN+rVV10's segregation energies, against 4 estimated from annealed surfaces (Y in ZrO2 and Al2O3, Ca in MgO and Mg in Al2O3): 143% off on average (our mark is 50%), and 3 are too large in size; 4 of 4 have the right sign. This missed our marks. Their trends across dopants, and the solution energies, are unchecked. A search with twice the effort, from another seed, found a lower form, by over 0.05 eV a cell, in 3 of 35 of the dopants' depths that keep their phase. The largest gain was 1.05 eV a cell, or 70% of their mean solution energy."], "members": [{"member": "bare", "r²SCAN+rVV10": -0.172, "r²SCAN": -0.179, "PBEsol": -0.189, "LDA": -0.175, "one-shot HSE06": -0.235}, {"member": "2 × (H2O taken up) on each face", "r²SCAN+rVV10": -0.165, "r²SCAN": -0.18, "PBEsol": -0.123, "LDA": -0.184, "one-shot HSE06": -0.201}], "agreement": {"margin": 0.03, "all methods": {"on_each_member's_sign": {"agree": 2, "disagree": 0}, "on_each_pair's_order": {"agree": 0, "disagree": 0, "too_close_to_tell": 1}}, "r²SCAN against r²SCAN+rVV10": {"on_each_member's_sign": {"agree": 2, "disagree": 0}, "on_each_pair's_order": {"agree": 0, "disagree": 0, "too_close_to_tell": 1}, "mean_difference": -0.011, "mean_absolute_difference_as_percent_of_the_mean_size": 6.5, "mean_absolute_difference_in_changes_between_members_as_percent_of_their_mean_size": null}, "PBEsol against r²SCAN+rVV10": {"on_each_member's_sign": {"agree": 2, "disagree": 0}, "on_each_pair's_order": {"agree": 0, "disagree": 0, "too_close_to_tell": 1}, "mean_difference": 0.0125, "mean_absolute_difference_as_percent_of_the_mean_size": 17.5, "mean_absolute_difference_in_changes_between_members_as_percent_of_their_mean_size": null}, "LDA against r²SCAN+rVV10": {"on_each_member's_sign": {"agree": 2, "disagree": 0}, "on_each_pair's_order": {"agree": 0, "disagree": 0, "too_close_to_tell": 1}, "mean_difference": -0.011, "mean_absolute_difference_as_percent_of_the_mean_size": 6.5, "mean_absolute_difference_in_changes_between_members_as_percent_of_their_mean_size": null}, "one-shot HSE06 against r²SCAN+rVV10": {"on_each_member's_sign": {"agree": 2, "disagree": 0}, "on_each_pair's_order": {"agree": 0, "disagree": 0, "too_close_to_tell": 1}, "mean_difference": -0.0495, "mean_absolute_difference_as_percent_of_the_mean_size": 29.4, "mean_absolute_difference_in_changes_between_members_as_percent_of_their_mean_size": null}}}, {"quantity": "the solution energy in the middle, against the dopants' and the host's own compounds, in eV for each atom of the first-named dopant", "methods_and_checks": ["Single points, in VASP unless another code is named, on r²SCAN+rVV10 structures that the learned potential PET-MAD searched, at 0 K with static nuclei. One-shot HSE06 is HSE06's energy and levels on r²SCAN+rVV10's orbitals, without self-consistency. Each member is in the lowest form that was found to keep its phase and its dopants' depth, and their sites in those needn't be alike. r²SCAN+rVV10's segregation energies, against 4 estimated from annealed surfaces (Y in ZrO2 and Al2O3, Ca in MgO and Mg in Al2O3): 143% off on average (our mark is 50%), and 3 are too large in size; 4 of 4 have the right sign. This missed our marks. Their trends across dopants, and the solution energies, are unchecked. A search with twice the effort, from another seed, found a lower form, by over 0.05 eV a cell, in 3 of 35 of the dopants' depths that keep their phase. The largest gain was 1.05 eV a cell, or 70% of their mean solution energy."], "members": [{"member": "bare", "r²SCAN+rVV10": 0.394, "r²SCAN": 0.387, "PBEsol": 0.349, "LDA": 0.405, "one-shot HSE06": 0.45}, {"member": "2 × (H2O taken up) on each face", "r²SCAN+rVV10": 0.391, "r²SCAN": 0.382, "PBEsol": 0.346, "LDA": 0.409, "one-shot HSE06": 0.452}], "agreement": {"margin": 0.03, "all methods": {"on_each_member's_sign": {"agree": 2, "disagree": 0}, "on_each_pair's_order": {"agree": 0, "disagree": 0, "too_close_to_tell": 1}}, "r²SCAN against r²SCAN+rVV10": {"on_each_member's_sign": {"agree": 2, "disagree": 0}, "on_each_pair's_order": {"agree": 0, "disagree": 0, "too_close_to_tell": 1}, "mean_difference": -0.008, "mean_absolute_difference_as_percent_of_the_mean_size": 2.0, "mean_absolute_difference_in_changes_between_members_as_percent_of_their_mean_size": null}, "PBEsol against r²SCAN+rVV10": {"on_each_member's_sign": {"agree": 2, "disagree": 0}, "on_each_pair's_order": {"agree": 0, "disagree": 0, "too_close_to_tell": 1}, "mean_difference": -0.045, "mean_absolute_difference_as_percent_of_the_mean_size": 11.5, "mean_absolute_difference_in_changes_between_members_as_percent_of_their_mean_size": null}, "LDA against r²SCAN+rVV10": {"on_each_member's_sign": {"agree": 2, "disagree": 0}, "on_each_pair's_order": {"agree": 0, "disagree": 0, "too_close_to_tell": 1}, "mean_difference": 0.0145, "mean_absolute_difference_as_percent_of_the_mean_size": 3.7, "mean_absolute_difference_in_changes_between_members_as_percent_of_their_mean_size": null}, "one-shot HSE06 against r²SCAN+rVV10": {"on_each_member's_sign": {"agree": 2, "disagree": 0}, "on_each_pair's_order": {"agree": 0, "disagree": 0, "too_close_to_tell": 1}, "mean_difference": 0.0585, "mean_absolute_difference_as_percent_of_the_mean_size": 14.9, "mean_absolute_difference_in_changes_between_members_as_percent_of_their_mean_size": null}}}, {"quantity": "the solution energy in the top layer, against the dopants' and the host's own compounds, in eV for each atom of the first-named dopant", "methods_and_checks": ["Single points, in VASP unless another code is named, on r²SCAN+rVV10 structures that the learned potential PET-MAD searched, at 0 K with static nuclei. One-shot HSE06 is HSE06's energy and levels on r²SCAN+rVV10's orbitals, without self-consistency. Each member is in the lowest form that was found to keep its phase and its dopants' depth, and their sites in those needn't be alike. r²SCAN+rVV10's segregation energies, against 4 estimated from annealed surfaces (Y in ZrO2 and Al2O3, Ca in MgO and Mg in Al2O3): 143% off on average (our mark is 50%), and 3 are too large in size; 4 of 4 have the right sign. This missed our marks. Their trends across dopants, and the solution energies, are unchecked. A search with twice the effort, from another seed, found a lower form, by over 0.05 eV a cell, in 3 of 35 of the dopants' depths that keep their phase. The largest gain was 1.05 eV a cell, or 70% of their mean solution energy."], "members": [{"member": "bare", "r²SCAN+rVV10": 0.226, "r²SCAN": 0.215, "PBEsol": 0.169, "LDA": 0.236, "one-shot HSE06": 0.221}, {"member": "2 × (H2O taken up) on each face", "r²SCAN+rVV10": 0.202, "r²SCAN": 0.196, "PBEsol": 0.213, "LDA": 0.187, "one-shot HSE06": 0.247}], "agreement": {"margin": 0.03, "all methods": {"on_each_member's_sign": {"agree": 2, "disagree": 0}, "on_each_pair's_order": {"agree": 0, "disagree": 1}}, "r²SCAN against r²SCAN+rVV10": {"on_each_member's_sign": {"agree": 2, "disagree": 0}, "on_each_pair's_order": {"agree": 0, "disagree": 0, "too_close_to_tell": 1}, "mean_difference": -0.0085, "mean_absolute_difference_as_percent_of_the_mean_size": 4.0, "mean_absolute_difference_in_changes_between_members_as_percent_of_their_mean_size": null}, "PBEsol against r²SCAN+rVV10": {"on_each_member's_sign": {"agree": 2, "disagree": 0}, "on_each_pair's_order": {"agree": 0, "disagree": 0, "too_close_to_tell": 1}, "mean_difference": -0.023, "mean_absolute_difference_as_percent_of_the_mean_size": 15.9, "mean_absolute_difference_in_changes_between_members_as_percent_of_their_mean_size": null}, "LDA against r²SCAN+rVV10": {"on_each_member's_sign": {"agree": 2, "disagree": 0}, "on_each_pair's_order": {"agree": 0, "disagree": 0, "too_close_to_tell": 1}, "mean_difference": -0.0025, "mean_absolute_difference_as_percent_of_the_mean_size": 5.8, "mean_absolute_difference_in_changes_between_members_as_percent_of_their_mean_size": null}, "one-shot HSE06 against r²SCAN+rVV10": {"on_each_member's_sign": {"agree": 2, "disagree": 0}, "on_each_pair's_order": {"agree": 0, "disagree": 0, "too_close_to_tell": 1}, "mean_difference": 0.02, "mean_absolute_difference_as_percent_of_the_mean_size": 11.7, "mean_absolute_difference_in_changes_between_members_as_percent_of_their_mean_size": null}}}, {"quantity": "the change in the top's vacuum level over the bottom's, with the dopants in the top layer, in eV", "methods_and_checks": [{"for": ["bare"], "about": "Single points, in VASP unless another code is named, on r²SCAN+rVV10 structures that the learned potential PET-MAD searched, at 0 K with static nuclei. One-shot HSE06 is HSE06's energy and levels on r²SCAN+rVV10's orbitals, without self-consistency. Each member is in the lowest form that was found to keep its phase and its dopants' depth, and their sites in those needn't be alike. It hasn't been checked against measurements. A search with twice the effort, from another seed, found a lower form, by over 0.05 eV a cell, in 3 of 35 of the dopants' depths that keep their phase. The largest gain was 1.05 eV a cell, or 70% of their mean solution energy. A doped film often has several nearly tied forms, and which is lowest can change the vacuum's step by 1 eV, or as much as its whole size."}, {"for": ["2 × (H2O taken up) on each face"], "about": "Single points, in VASP unless another code is named, on r²SCAN+rVV10 structures that the learned potential PET-MAD searched, at 0 K with static nuclei. One-shot HSE06 is HSE06's energy and levels on r²SCAN+rVV10's orbitals, without self-consistency. Each member is in the lowest form that was found to keep its phase and its dopants' depth, and their sites in those needn't be alike. It hasn't been checked against measurements. A search with twice the effort, from another seed, found a lower form, by over 0.05 eV a cell, in 3 of 35 of the dopants' depths that keep their phase. The largest gain was 1.05 eV a cell, or 70% of their mean solution energy. With hydrogen on the faces, the levels depend on which of several nearly tied arrangements is lowest. In 33 of our first 94 watered films with several forms, those within 0.1 eV of each other differed by over 0.5 eV in the vacuum's step, and by up to 1.9 eV, or 30% of an ionisation energy. A doped film often has several nearly tied forms, and which is lowest can change the vacuum's step by 1 eV, or as much as its whole size."}], "members": [{"member": "bare", "r²SCAN+rVV10": 0.2, "r²SCAN": 0.21, "PBEsol": 0.19, "LDA": 0.19}, {"member": "2 × (H2O taken up) on each face", "r²SCAN+rVV10": -0.25, "r²SCAN": -0.25, "PBEsol": -0.26, "LDA": -0.28}], "agreement": {"margin": 0.05, "all methods": {"on_each_member's_sign": {"agree": 2, "disagree": 0}, "on_each_pair's_order": {"agree": 1, "disagree": 0}}, "r²SCAN against r²SCAN+rVV10": {"on_each_member's_sign": {"agree": 2, "disagree": 0}, "on_each_pair's_order": {"agree": 1, "disagree": 0}, "mean_difference": 0.005, "mean_absolute_difference_as_percent_of_the_mean_size": 2.2, "mean_absolute_difference_in_changes_between_members_as_percent_of_their_mean_size": 2.2}, "PBEsol against r²SCAN+rVV10": {"on_each_member's_sign": {"agree": 2, "disagree": 0}, "on_each_pair's_order": {"agree": 1, "disagree": 0}, "mean_difference": -0.01, "mean_absolute_difference_as_percent_of_the_mean_size": 4.4, "mean_absolute_difference_in_changes_between_members_as_percent_of_their_mean_size": 0.0}, "LDA against r²SCAN+rVV10": {"on_each_member's_sign": {"agree": 2, "disagree": 0}, "on_each_pair's_order": {"agree": 1, "disagree": 0}, "mean_difference": -0.02, "mean_absolute_difference_as_percent_of_the_mean_size": 8.9, "mean_absolute_difference_in_changes_between_members_as_percent_of_their_mean_size": 4.4}}}]}